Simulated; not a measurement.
{"formula": "Ac2MgMnS6", "space_group": "P2_1/c", "property": "orbital make-up of the electronic states", "method": {"name": "r²SCAN, with Löwdin's projections of the states", "program": "our DFT code", "known_error": "In our tests on 61 crystals, our DFT code and VASP agreed within 0.05 eV on a centre and 1 point on a share nine times in ten, but another choice of orbitals often changes a share by 10 to 60% of itself, and typically moves a centre by 0.1 eV, or by 0.3 for an early metal's d and 0.7 for a metal's p."}, "notes": ["Our DFT code projects the states on free atoms' orbitals, made orthogonal by Löwdin's method, and our own script averages over energy, so counts and shares are approximate.", "A shell's centre is the mean energy of the middle 80% of its filled states, over all its element's atoms, and its marks are the means around their 10% and 90% points. Its count includes its share of the bonds, so a formally empty shell has one too.", "Energies are from the valence-band top, and states are counted down to −12 eV, or −17 for Ac 6d and S 3p. A shell may have gaps between its marks, so its centre is a mean and needn't be a level. Weight in a distant band can pull a mark far out, and the centre too.", "The shares of the highest filled and the lowest empty state are means over any states that are degenerate with them. Those within 0.3 eV can differ, since a flatter band nearby can outweigh that state.", "The rest of the states lies in shells that aren't named, such as most elements' outer s, or in no orbital, as between the atoms. Most metals' empty p shells aren't projected on, so their neighbours' counts and shares take in part of that weight.", "The d shell of Ac is wide enough to take in part of the neighbours' states, so its weight in the filled states can be too high.", "The f shell of Ac is empty in the free atom, so its count is mixed in from other states, and its weight in the filled states depends much on the projection.", "The values leave out spin–orbit coupling.", "The remaining notes are on the crystal's structure and ground state.", "r²SCAN can choose the wrong magnetic order, or give one to a crystal that really has none."], "caution": "The crystal's structure or ground state is in some doubt; see the notes after the results.", "structure": {"cell": {"a": 6.627, "b": 7.015, "c": 11.608, "beta": 124.66}, "sites": [["Mg", "2a", 0, 0, 0], ["Mn", "2d", 0.5, 0, 0.5], ["Ac", "4e", 0.273, 0.0802, 0.75], ["S", "4e", 0.1794, 0.005, 0.2597], ["S", "4e", 0.2476, 0.6889, 0.0409], ["S", "4e", 0.3553, 0.2095, 0.0413]], "relaxed_in": "r²SCAN", "starting_structure": "a calculated one from the Alexandria database"}, "values": {"filled_shells": {"Mn 3d": {"electrons_per_atom": 5.3, "centre_eV": -3.43, "lower_mark_eV": -4.4, "upper_mark_eV": -1.6}, "Ac 6d": {"electrons_per_atom": 1.8, "centre_eV": null, "lower_mark_eV": null, "upper_mark_eV": -1.1}, "Ac 5f": {"electrons_per_atom": 0.5, "centre_eV": -3.16, "lower_mark_eV": -11.5, "upper_mark_eV": -0.7}, "S 3p": {"electrons_per_atom": 4.8, "centre_eV": -2.2, "lower_mark_eV": -4.3, "upper_mark_eV": -0.6}}, "shares_within_0.3_eV_of_the_valence_band_top_percent": {"S 3p": 93, "Ac 6d": 2, "Ac 5f": 2, "Mn 3d": 1, "the rest": 3}, "shares_within_0.3_eV_of_the_conduction_band_bottom_percent": {"S 3p": 53, "Mn 3d": 32, "Ac 6d": 4, "Ac 5f": 2, "the rest": 10}, "shares_of_the_highest_filled_state_percent": {"S 3p": 96, "Ac 6d": 1, "Ac 5f": 1, "the rest": 3}, "shares_of_the_lowest_empty_state_percent": {"S 3p": 45, "Mn 3d": 34, "Ac 6d": 4, "Ac 5f": 2, "the rest": 15}, "other_spins_edge_below_the_valence_band_top_eV": 0.07, "other_spins_edge_above_the_conduction_band_bottom_eV": 1.03, "top_and_bottom_have_opposite_spins": false}, "ground_state": {"method": "r²SCAN", "program": "our DFT code", "energy_above_hull_meV_per_atom": 52, "magnetic_order": "ferromagnetic"}, "notes_on_the_results": {"notes": ["Part of Ac 6d lies far down, among the s bands, which pull its lower mark down to −12.1 eV, and can pull its centre too, which comes out at −4.33 eV, so neither is given as a value.", "The remaining notes are on the crystal's structure and ground state.", "Without a U, the gap in r²SCAN of a compound with moments on an open d shell can be several times too narrow."]}, "run_times": {"this_property": ["Our DFT code, r²SCAN single point with density of states (20 atoms, 60 k-points, 432-point k-mesh for the density of states, spin-polarised): 5.1 min on 16 vCPUs (Intel Xeon)."]}}